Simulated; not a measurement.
{"formula": "CuScO2", "space_group": "P6_3/mmc", "property": "point defect", "of": {"defect": "interstitial Cu"}, "method": {"name": "r²SCAN supercell at one k-point, searched from several starting structures in PBEsol, corrected for its size, and set against HSE06's band edges", "program": "VASP 6.6.1, with our DFT code for the band edges and the permittivity, and pydefect 0.10.1 for the correction", "known_error": "This sort of defect wasn't checked systematically, but donors' levels deeper than 0.1 eV were 0.4 eV from measured ones on average, and anion vacancies' 0.6 eV; formation energies were 0.5 eV off for Schottky and Frenkel pairs, nearly all in halides, and a like calculation of neutral oxygen vacancies was 0.8 eV off."}, "notes": ["Charges from +3 to −3 were calculated, in a supercell of 72 atoms whose images lie 9.6 Å apart. There, at one mean-value k-point, away from Γ, VASP relaxed 14 defect structures with PBEsol, and then, with r²SCAN, the best at each charge that the defect held. A relaxation stops, often at its first step in the second functional, once it is predicted to gain under 4 meV more in the first or 8 meV in the second, and that gain is counted. One that runs out of steps may have up to 50 meV left. The size correction (after Kumagai and Oba) uses a static permittivity of 8.0 to 14.7 by axis.", "Where Cu has a partly filled d or f shell, its levels are less sure, since r²SCAN misplaces such a shell.", "A charge more negative than −1 would be unusual for this defect, and isn't counted. Its last electrons may be trapped on the host's atoms beside it. Whether a charge more negative than −1 is stable isn't known, since that turns on an energy that this method can't give.", "O₂ is taken as no richer than at 1000 K and 1 bar, and all else is at 0 K.", "Each charge's spin was chosen in PBEsol, at a k-point that splits degenerate levels, so a higher one may be the true one. Only its likeliest places were calculated, so a lower one may have been missed. Only the nearest neighbours are listed, so longer bonds may be left out. HSE06 often makes so wide a gap too narrow, by a few tenths of an eV or, in the widest, by over 2 eV, so levels may lie further from one edge or both than is given, and one just inside the true gap may be missed. The edges' error also passes into the formation energies of charged states, and of those with a shallow or localised carrier.", "The remaining notes are on the crystal's structure and ground state.", "r²SCAN binds monovalent Cu in oxides too weakly against divalent Cu and the metal, by about 0.1 eV for each Cu atom in our test against measurement. So it makes Cu₂O unstable against CuO and Cu, though the real one is stable.", "r²SCAN puts Cu's and Ag's filled d levels too high, so such a compound's gap is typically 0.8 to 1.5 eV too narrow, and can close."], "caution": "Some of these results are doubtful; see the notes after them.", "values": {"host_band_gap_eV": 3.67, "stable_charges": [1, -1], "further_charges_may_be_stable": true, "transition_levels": [{"charges": "+1/-1", "above_valence_band_eV": 2.62, "below_conduction_band_eV": 1.04}], "formation_energy_with_fermi_level_at_valence_band_top_eV": {"+1": 0.46, "-1": 5.7}, "formation_energy_with_fermi_level_in_mid_gap_eV": 2.29, "growth_for_these_energies": {"favours_the_defect": "most", "chemical_potentials_from_elements_at_0_K_eV": {"Cu": 0.0}, "in_equilibrium_with": ["the phases into which the crystal would decompose, in its place", "elemental Cu"]}}, "structure": {"cell": {"a": 3.216, "c": 11.351}, "sites": [["Cu", "2c", "1/3", "2/3", 0.25], ["Sc", "2a", 0, 0, 0], ["O", "4f", "1/3", "2/3", 0.0895]], "relaxed_in": "r²SCAN", "starting_structure": "a measured one from the Crystallography Open Database"}, "ground_state": {"method": "r²SCAN", "program": "our DFT code", "energy_above_hull_meV_per_atom": 12, "magnetic_order": "none"}, "notes_on_the_results": {"notes": ["Aligned by the mean electrostatic potential, HSE06's valence-band top lies 0.69 eV below r²SCAN's, and its conduction-band bottom 0.36 eV above r²SCAN's, whose gap is 2.62 eV with the supercell's settings. Unless it is said below, a deep level stays put while those edges move, so its depth changes by that edge's shift.", "The level (+1/−1) is where those two charges cross, but the charge 0 may be stable between them, since the search for a trapped electron found only one that has at most a quarter of its orbital on any one atom, and whose depth this method can't give. Such a carrier can still be a small polaron that one atom shares with its neighbours. By r²SCAN or r²SCAN+rVV10, with the self-interaction taken out, most that we examined had over two thirds of their orbital on seven atoms. The charge of −1 may not be stable at all, since the state at a charge of 0 may lie lower.", "At a charge of +1, it has 3 O at 2.13 Å and 3 Cu at 2.34 Å. At a charge of −1, it has 2 O at 2.08 to 2.11 Å and 3 Cu at 2.29 to 2.40 Å, and one Cu atom has moved 1.0 Å away from it. At a charge of −3, it has 1 O at 2.08 Å and 4 Cu at 2.27 to 2.44 Å, and 2 Cu atoms have moved 0.9 Å off their sites.", "These energies put the crystal 12 meV per atom above its competing phases of other formulas, which is within the functional's error, so it is taken as level with them, which narrows the chemical potentials' range or fixes them.", "The following capture's numbers are only for information, and aren't settled, since the energy of one of its two charges isn't. At a charge of −3 the defect can capture a hole from the valence-band top, which frees 2.99 eV. The atoms then move, by 3.0 amu^½ Å in mass-weighted distance, and give 0.39 eV to phonons, so the emission peaks at 2.60 eV. Of that relaxation, 0.10 eV is the correction for the cell's size, mostly for the ions' polarisation beyond it. The motion and its forces are only those within the cell. By the forces that set off that motion, the phonons' mean energy is 54 meV, and so the Huang–Rhys factor is 7.2. That makes the band 0.34 eV wide at half its height in the cold, and 0.38 eV at 300 K. The two states' parabolas cross 4.4 eV up, which is the classical barrier to capture without light. Any error in HSE06's gap passes into these energies. This capture is at the level (−2/−3), 2.99 eV above the valence-band top and 0.68 eV below the conduction-band bottom. That isn't among the levels above, since the state at a charge of −2 misses being stable by 0.10 eV where it comes nearest. In that state, with one unpaired electron and 47% of the atoms' spin on four Cu, it has 1 O at 2.01 Å and 2 Cu at 2.28 to 2.33 Å, and 2 Cu atoms have moved 0.7 to 1.0 Å off their sites.", "These further numbers aren't settled. A state at a charge of 0 isn't counted, since a carrier might trap itself more deeply. If it is counted, then by r²SCAN's own states, at +1, 0, −1, −2 and −3, the metastable (+1/0) lies 0.99 eV below the conduction-band bottom. At a charge of 0 the search for a trapped electron found one that is bound by 0.92 eV, but only 22% of it lies on its leading atom. The distortion that traps the electron costs 0.45 eV, so that its light would peak at 2.30 eV.", "These numbers aren't settled, and are only for information. With the Fermi level at the valence-band top, the formation energy came out at 8.88 eV at a charge of −2 and 11.87 eV at −3. Counted from the valence-band top, the runs put the level (−1/−3) at 3.08 eV."]}, "run_times": {"this_property": ["Our DFT code, r²SCAN single point (8 atoms, 98 k-points): 5 s on 4 vCPUs (AMD EPYC).", "Our DFT code, HSE06 single point with band energies (8 atoms, 98 k-points, bands at 4 k-points): 30 s on 16 vCPUs (AMD EPYC).", "Our DFT code, r²SCAN single point with band energies (8 atoms, 243 k-points, bands at 4 k-points): 5 s on 4 vCPUs (AMD EPYC).", "Our DFT code, r²SCAN DFPT Γ-point phonons, permittivity and Born charges with their ground state (8 atoms, 243 k-points, further k-points of its own for the field's response): 18 s on 16 vCPUs (AMD EPYC).", "pydefect, finite-size charge corrections, 23 runs: 2 to 4 s each on 4 vCPUs, summing to 60 s.", "Its runs, timed or not, include those on the perfect crystal, and any on an element, but not those behind its hull of competing phases."]}}